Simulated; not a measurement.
{"material": "amorphous SiO₂/largely crystalline HfO₂ with an oxide layer of 50% V and 50% Zr", "family": "dipole layers between amorphous silica and largely crystalline hafnia", "design": {"dopant": "V", "codopant": "Zr", "share": 50}, "added_cations_1e14_per_cm2": {"V": 3.63, "Zr": 3.63}, "method": "Learned potentials made this structure. NEP89 quenched the two films, and PET-MAD relaxed them, and then, with every mass set to 25 u, melted the middle of the stack at 5000 K, held it at 3200 K for 4.5 ps, cooled it to 1400 K in 9 ps and then to 100 K, and relaxed it. r²SCAN at 500 eV (PAW, Γ point, dipole correction) then relaxed it for up to 12 steps, towards 0.12 eV/Å. Atoms tagged 0 stayed where the potentials put them, and those tagged 2 moved as one body. The undoped stacks' and crystalline oxides' values were calculated beforehand in the DFT code, with the same PAW files. A threshold shift is the vacuum step of a blank, which is the same stack with a layer of HfO₂, less this stack's.", "check_against_measurements": "This method missed its check: for six elements, differences between mean shifts were 0.32 V off, where 0.25 was allowed and predicting no change gives 0.44. That supports a large change's direction, and not its size. The other quantities are unchecked. No measured shift was compared for V. No measured shift was compared for Zr.", "limits": "There is no silicon channel, gate metal or fixed charge, and the layer was put at the interface by hand. The potentials have no explicit long-range electrostatics. PET-MAD's energies favour large dipoles more than r²SCAN's do, so it probably exaggerates differences between layers. The slab's free faces can set its gap. The melt's height is fixed by an assumed volume for each oxide, which the added thickness mostly repeats.", "note": "This is one small glass. Its step scatters from glass to glass by 0.6 to 1.2 V, depending on the layer, so only the mean of many is a prediction. A state's shares are as the DFT code divides it among the atoms, and another division would give other shares.", "zero_of_the_shifts": "The blank only adds HfO₂ to HfO₂, which should shift nothing, yet its vacuum step lies 0.26 ± 0.05 V from that of the stack with no layer, for an unknown cause. So the zero of these shifts is unsure by about that much, and those from the blank were mostly more negative than the measured ones. This layer's mean shift is negative from the blank and positive from the stack with no layer, so the calculation doesn't show which way it moves a threshold.", "threshold_shift_of_all_cells_V": {"mean": -0.211, "standard_error": 0.069, "cells": 127, "mean_from_the_stack_with_no_layer": 0.052}, "r2SCAN": {"vacuum_step_hafnia_less_silica_eV": -0.971, "slab_gap_eV": 2.103, "highest_filled_state_shares": {"O": 0.95, "Si": 0.0, "Hf": 0.05, "V": 0.0, "Zr": 0.0}, "lowest_empty_state_shares": {"O": 0.23, "Si": 0.0, "Hf": 0.01, "V": 0.72, "Zr": 0.04}, "threshold_shift_V": -0.457, "largest_force_left_eV_per_angstrom": 0.097, "dopants": {"V": {"effective_coordination_number": 3.78, "oxygen_bond_angstrom": 1.709, "share_of_its_oxygens_on_Si": 0.12, "share_of_its_oxygens_on_Hf": 0.44}, "Zr": {"effective_coordination_number": 4.34, "oxygen_bond_angstrom": 2.005, "share_of_its_oxygens_on_Si": 0.56, "share_of_its_oxygens_on_Hf": 0.06}}, "Si_O_Si_bridges": 42, "oxygens_on_one_Si": 12, "O_O_bonds": 0}, "structure_from_the_learned_potentials": {"cell_angstrom": [10.5, 10.5, 30.0], "elements": "O Si Si Si O O O Si O O O Si Si O Si O Si Si Si O Si O O Si O O O Si Si O O O O O Si O O Si O O Si O O O O Si O O Si O O O O Si O Si O O O Si Si O O Si O O O O O O O O O O O O O O O Hf O O O Hf O O O Hf O O Hf O Hf O O O O Hf O O O Hf O O Hf O O Hf Hf Hf O O O Hf O Hf O O O O O Hf Hf Hf Hf O O O Hf Hf O O Hf O O O Hf Hf Hf O Hf O O O O V O O Zr O O O O O O O Zr O O O Zr O O Zr V O V O O V", "tags": "00111100000110111001000110100110001110100111110011010100111110001101111012212111111212121221211121122221122121122121221212122111122212221121222111111111111111111111111111", "positions_angstrom": [[3.377, 3.662, 6.084], [4.443, 4.417, 7.068], [7.222, 6.666, 9.231], [4.677, 1.576, 15.833], [7.689, 6.786, 12.718], [9.055, 9.97, 17.113], [4.053, 10.207, 8.533], [3.452, 9.07, 7.53], [10.32, 10.194, 5.898], [0.429, 7.787, 7.181], [9.6, 4.135, 7.396], [3.44, 7.245, 13.014], [5.0, 0.199, 9.748], [0.727, 4.237, 5.441], [8.556, 10.22, 13.313], [7.778, 0.893, 14.104], [0.803, 7.268, 11.508], [1.226, 7.245, 8.53], [0.24, 4.218, 8.514], [3.653, 3.887, 13.472], [5.361, 7.169, 7.013], [0.87, 9.965, 8.353], [9.397, 2.346, 5.407], [8.9, 7.466, 13.506], [0.623, 1.128, 10.386], [4.699, 8.564, 6.626], [10.138, 0.026, 13.419], [9.644, 3.925, 5.809], [10.428, 0.563, 9.028], [2.228, 7.785, 12.05], [9.053, 10.365, 9.498], [4.219, 6.012, 6.946], [7.773, 5.666, 8.04], [6.551, 6.678, 6.021], [1.592, 1.982, 11.358], [5.137, 1.792, 9.484], [10.162, 3.789, 9.934], [0.819, 9.331, 6.853], [5.877, 2.711, 15.885], [2.749, 7.837, 8.368], [1.814, 3.294, 6.287], [8.078, 7.935, 9.827], [2.282, 1.408, 12.73], [4.47, 8.432, 13.273], [6.296, 4.61, 12.9], [4.714, 4.568, 12.476], [6.019, 4.172, 6.676], [0.948, 5.666, 8.626], [7.898, 9.527, 10.226], [6.46, 10.01, 9.686], [9.992, 1.498, 7.775], [10.123, 7.787, 12.487], [1.41, 1.772, 5.877], [4.171, 3.018, 9.863], [2.364, 9.515, 6.402], [7.235, 5.285, 6.531], [4.204, 6.072, 12.225], [2.675, 2.612, 10.354], [0.648, 7.762, 9.979], [10.305, 4.326, 11.453], [7.423, 5.366, 12.014], [4.112, 3.984, 8.593], [5.928, 7.349, 8.541], [10.37, 1.303, 6.193], [6.964, 5.67, 10.49], [0.691, 3.146, 12.181], [1.483, 3.366, 7.885], [8.002, 9.877, 11.82], [4.306, 10.491, 11.173], [0.714, 5.641, 11.575], [4.815, 3.793, 11.088], [8.346, 4.826, 5.414], [8.873, 3.956, 20.165], [3.402, 5.35, 22.775], [10.401, 0.099, 22.772], [8.574, 1.483, 20.883], [6.901, 7.877, 22.585], [6.815, 1.6, 18.925], [1.514, 3.948, 20.404], [3.437, 8.166, 20.496], [5.162, 6.761, 20.997], [1.641, 1.443, 20.946], [4.918, 0.591, 17.061], [10.402, 3.876, 24.161], [3.4, 9.491, 18.925], [8.65, 2.582, 24.532], [6.798, 9.594, 18.846], [1.652, 1.212, 23.055], [3.288, 1.491, 19.034], [5.151, 7.834, 24.54], [3.402, 3.874, 24.158], [5.161, 9.285, 20.692], [5.154, 1.212, 23.055], [5.172, 4.035, 20.836], [1.746, 6.685, 20.899], [3.517, 6.762, 19.037], [3.4, 2.623, 22.572], [8.383, 0.341, 19.034], [5.142, 1.517, 20.846], [1.656, 5.022, 24.592], [3.402, 0.096, 22.769], [8.652, 6.468, 23.072], [1.651, 2.582, 24.526], [0.437, 1.898, 15.334], [1.894, 5.516, 19.072], [8.652, 10.279, 24.589], [10.403, 5.352, 22.779], [6.908, 8.224, 20.416], [10.401, 9.132, 24.168], [1.77, 0.116, 19.259], [10.379, 1.208, 19.05], [5.152, 2.581, 24.527], [10.394, 2.627, 22.574], [8.451, 5.628, 18.954], [5.152, 5.021, 24.59], [10.444, 7.852, 20.475], [10.393, 7.879, 22.586], [8.649, 7.836, 24.547], [2.394, 9.774, 14.348], [6.9, 2.625, 22.572], [6.739, 6.816, 18.985], [8.651, 1.215, 23.058], [6.897, 2.924, 20.412], [5.154, 6.464, 23.068], [6.903, 3.874, 24.16], [8.826, 9.244, 20.296], [0.553, 8.366, 15.863], [0.763, 4.481, 14.947], [5.063, 0.259, 19.074], [3.402, 9.13, 24.164], [6.904, 5.35, 22.777], [1.653, 10.277, 24.586], [10.417, 2.708, 20.512], [5.151, 10.277, 24.587], [1.649, 7.836, 24.539], [8.654, 5.023, 24.593], [5.151, 5.481, 19.419], [3.406, 2.873, 20.443], [6.902, 9.13, 24.166], [0.437, 8.797, 18.62], [1.652, 6.465, 23.069], [6.903, 0.097, 22.772], [3.4, 7.875, 22.584], [8.582, 6.739, 20.862], [0.868, 3.261, 17.775], [0.209, 1.915, 17.16], [3.352, 8.107, 16.557], [3.189, 2.264, 15.68], [0.777, 10.334, 15.05], [6.786, 4.342, 18.87], [1.25, 0.431, 17.144], [1.739, 6.068, 17.04], [2.692, 6.667, 14.355], [4.915, 0.854, 14.377], [9.229, 4.894, 17.025], [8.82, 4.517, 12.025], [7.71, 2.258, 15.507], [10.451, 6.173, 19.223], [3.553, 4.258, 18.9], [1.593, 9.218, 20.743], [2.073, 3.034, 14.281], [8.604, 3.824, 14.673], [8.897, 1.997, 17.132], [3.895, 10.321, 13.108], [2.167, 7.291, 15.94], [8.385, 8.83, 14.179], [9.908, 8.534, 17.268], [8.833, 7.351, 17.59], [9.371, 6.486, 14.711], [9.672, 4.927, 15.416]]}, "structure_after_r2SCAN": {"cell_angstrom": [10.5, 10.5, 30.0], "elements": "O Si Si Si O O O Si O O O Si Si O Si O Si Si Si O Si O O Si O O O Si Si O O O O O Si O O Si O O Si O O O O Si O O Si O O O O Si O Si O O O Si Si O O Si O O O O O O O O O O O O O O O Hf O O O Hf O O O Hf O O Hf O Hf O O O O Hf O O O Hf O O Hf O O Hf Hf Hf O O O Hf O Hf O O O O O Hf Hf Hf Hf O O O Hf Hf O O Hf O O O Hf Hf Hf O Hf O O O O V O O Zr O O O O O O O Zr O O O Zr O O Zr V O V O O V", "tags": "00111100000110111001000110100110001110100111110011010100111110001101111012212111111212121221211121122221122121122121221212122111122212221121222111111111111111111111111111", "positions_angstrom": [[3.377, 3.662, 6.084], [4.443, 4.417, 7.068], [7.227, 6.662, 9.224], [4.752, 1.481, 15.784], [7.738, 6.787, 12.7], [9.121, 9.882, 17.023], [4.053, 10.207, 8.533], [3.452, 9.07, 7.53], [10.32, 10.194, 5.898], [0.429, 7.787, 7.181], [9.6, 4.135, 7.396], [3.504, 7.179, 12.914], [5.043, 0.195, 9.705], [0.727, 4.237, 5.441], [8.618, 10.19, 13.25], [7.844, 0.872, 14.023], [0.847, 7.238, 11.481], [1.226, 7.245, 8.53], [0.24, 4.218, 8.514], [3.756, 3.829, 13.46], [5.361, 7.169, 7.013], [0.87, 9.965, 8.353], [9.397, 2.346, 5.407], [8.96, 7.435, 13.496], [0.646, 1.117, 10.375], [4.699, 8.564, 6.626], [10.199, 0.004, 13.296], [9.644, 3.925, 5.809], [10.428, 0.563, 9.028], [2.294, 7.75, 11.965], [9.062, 10.364, 9.499], [4.219, 6.012, 6.946], [7.773, 5.666, 8.04], [6.551, 6.678, 6.021], [1.643, 1.944, 11.338], [5.185, 1.777, 9.399], [10.177, 3.768, 9.929], [0.819, 9.331, 6.853], [5.91, 2.655, 15.844], [2.749, 7.837, 8.368], [1.814, 3.294, 6.287], [8.102, 7.921, 9.794], [2.338, 1.362, 12.699], [4.552, 8.355, 13.166], [6.354, 4.603, 12.88], [4.783, 4.51, 12.435], [6.019, 4.172, 6.676], [0.948, 5.666, 8.626], [7.913, 9.503, 10.201], [6.486, 9.988, 9.64], [9.992, 1.498, 7.775], [10.188, 7.746, 12.483], [1.41, 1.772, 5.877], [4.219, 2.983, 9.833], [2.364, 9.515, 6.402], [7.235, 5.285, 6.531], [4.233, 5.99, 12.11], [2.729, 2.563, 10.33], [0.635, 7.759, 9.969], [10.362, 4.303, 11.442], [7.479, 5.363, 12.001], [4.112, 3.984, 8.593], [5.928, 7.349, 8.541], [10.37, 1.303, 6.193], [6.995, 5.665, 10.484], [0.76, 3.124, 12.151], [1.483, 3.366, 7.885], [8.004, 9.816, 11.795], [4.36, 10.504, 11.133], [0.779, 5.612, 11.541], [4.91, 3.69, 11.075], [8.346, 4.826, 5.414], [8.98, 3.813, 20.067], [3.503, 5.2, 22.668], [10.501, -0.051, 22.665], [8.685, 1.332, 20.784], [7.001, 7.727, 22.478], [6.956, 1.454, 18.807], [1.61, 3.801, 20.285], [3.526, 8.014, 20.384], [5.262, 6.606, 20.887], [1.732, 1.291, 20.828], [5.024, 0.465, 16.976], [10.502, 3.726, 24.054], [3.494, 9.356, 18.827], [8.75, 2.432, 24.425], [6.903, 9.442, 18.772], [1.752, 1.063, 22.948], [3.382, 1.354, 18.918], [5.251, 7.685, 24.434], [3.503, 3.725, 24.051], [5.25, 9.128, 20.587], [5.254, 1.062, 22.948], [5.276, 3.876, 20.72], [1.85, 6.537, 20.787], [3.615, 6.62, 18.918], [3.5, 2.474, 22.464], [8.496, 0.172, 18.97], [5.25, 1.365, 20.73], [1.756, 4.872, 24.485], [3.502, -0.053, 22.662], [8.752, 6.318, 22.965], [1.751, 2.432, 24.419], [0.559, 1.816, 15.23], [1.993, 5.371, 18.956], [8.752, 10.129, 24.482], [10.503, 5.202, 22.672], [6.996, 8.063, 20.323], [10.501, 8.982, 24.06], [1.865, -0.02, 19.128], [10.469, 1.112, 18.913], [5.252, 2.431, 24.42], [10.494, 2.477, 22.467], [8.553, 5.492, 18.869], [5.252, 4.871, 24.484], [10.546, 7.708, 20.371], [10.493, 7.729, 22.479], [8.749, 7.686, 24.44], [2.448, 9.676, 14.251], [7.001, 2.475, 22.465], [6.837, 6.673, 18.878], [8.751, 1.065, 22.95], [7.01, 2.773, 20.3], [5.254, 6.314, 22.962], [7.003, 3.724, 24.053], [8.928, 9.086, 20.22], [0.621, 8.276, 15.737], [0.823, 4.409, 14.863], [5.169, 0.105, 18.981], [3.502, 8.98, 24.057], [7.004, 5.2, 22.67], [1.753, 10.127, 24.479], [10.52, 2.571, 20.419], [5.251, 10.127, 24.48], [1.749, 7.686, 24.432], [8.754, 4.873, 24.486], [5.254, 5.325, 19.312], [3.502, 2.724, 20.332], [7.002, 8.98, 24.06], [0.505, 8.662, 18.496], [1.752, 6.315, 22.962], [7.003, -0.053, 22.665], [3.5, 7.725, 22.477], [8.679, 6.587, 20.755], [0.997, 3.17, 17.659], [0.311, 1.832, 17.056], [3.39, 8.044, 16.449], [3.261, 2.165, 15.649], [0.827, 10.252, 14.934], [6.901, 4.192, 18.773], [1.316, 0.304, 17.023], [1.816, 5.975, 16.931], [2.764, 6.595, 14.251], [4.991, 0.772, 14.323], [9.329, 4.775, 16.952], [8.882, 4.528, 12.012], [7.743, 2.22, 15.436], [10.555, 6.042, 19.111], [3.65, 4.111, 18.801], [1.675, 9.074, 20.613], [2.17, 2.965, 14.247], [8.643, 3.778, 14.585], [9.024, 1.953, 16.966], [3.964, 10.244, 13.059], [2.222, 7.205, 15.833], [8.485, 8.82, 14.161], [9.972, 8.431, 17.149], [8.916, 7.24, 17.492], [9.422, 6.433, 14.685], [9.736, 4.848, 15.34]]}, "run_times": ["melt and quench of 2 cells with the learned potential PET-MAD, 64 runs (170 atoms): 2,926 to 6,431 s each on 4 vCPUs (AMD EPYC, Intel Xeon).", "r²SCAN relaxation, 128 runs (170 atoms): 110 to 1,240 s each on 16 vCPUs (AMD EPYC, Intel Xeon).", "HSE06 single point, 3 runs (170 atoms): 637 to 2,384 s each on 16 vCPUs (AMD EPYC, Intel Xeon)."]}